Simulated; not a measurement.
{"series": "Responses to fields and strains: HfO2 with 2 Mg on cation sites and 2 anion vacancies, in a cell of 32 formula units, as a (001) film", "what_changes": "the strain", "about": "These values are gathered from the members' own records, and the series may have further members that aren't given here. A pair of members is compared in the methods that have both. The methods disagree on it if two put it in opposite orders, each by more than any stated margin, and it's otherwise too close to tell if one is within that margin. Signs are counted likewise. A percentage is null where the mean size is within the margin. Agreement between methods doesn't show that they're right.", "quantities": [{"quantity": "the polar phase's static permittivity normal to the film", "methods_and_checks": ["DFT, for one domain at 0 K, from structures that the learned potential PET-MAD proposed. Each functional has its own relaxations. Against measurements, the static permittivity of stress-free cells in r²SCAN+rVV10 had errors of −31 to +145% (8 values) in HfO2 and its alloys and −11 to +27% (6 values) in ZrO2 and its alloys."], "members": [{"member": "-2%", "r²SCAN+rVV10": 23.6, "r²SCAN": 23.1, "PBEsol": 24.5, "LDA": 24.8}, {"member": "0%", "r²SCAN+rVV10": 22.3, "r²SCAN": 22.7, "PBEsol": 23.3, "LDA": 22.5}, {"member": "2%", "r²SCAN+rVV10": 23.5, "r²SCAN": 24.5, "PBEsol": 24.6, "LDA": 23.0}], "agreement": {"margin": 0.2, "all methods": {"on_each_member's_sign": {"agree": 3, "disagree": 0}, "on_each_pair's_order": {"agree": 2, "disagree": 1}}, "r²SCAN against r²SCAN+rVV10": {"on_each_member's_sign": {"agree": 3, "disagree": 0}, "on_each_pair's_order": {"agree": 2, "disagree": 0, "too_close_to_tell": 1}, "mean_difference": 0.3, "mean_absolute_difference_as_percent_of_the_mean_size": 2.7, "mean_absolute_difference_in_changes_between_members_as_percent_of_their_mean_size": 115.4}, "PBEsol against r²SCAN+rVV10": {"on_each_member's_sign": {"agree": 3, "disagree": 0}, "on_each_pair's_order": {"agree": 2, "disagree": 0, "too_close_to_tell": 1}, "mean_difference": 1.0, "mean_absolute_difference_as_percent_of_the_mean_size": 4.3, "mean_absolute_difference_in_changes_between_members_as_percent_of_their_mean_size": 15.4}, "LDA against r²SCAN+rVV10": {"on_each_member's_sign": {"agree": 3, "disagree": 0}, "on_each_pair's_order": {"agree": 2, "disagree": 0, "too_close_to_tell": 1}, "mean_difference": 0.3, "mean_absolute_difference_as_percent_of_the_mean_size": 2.7, "mean_absolute_difference_in_changes_between_members_as_percent_of_their_mean_size": 130.8}}}, {"quantity": "the polar phase's e33, in C/m²", "methods_and_checks": ["DFT, for one domain at 0 K, from structures that the learned potential PET-MAD proposed. Each functional has its own relaxations. Signs are for an axis along the polarisation, as counted from the fluorite structure. This quantity wasn't checked against measurements in HfO2 or ZrO2."], "members": [{"member": "-2%", "r²SCAN": -0.09, "PBEsol": -0.1, "LDA": -0.11}, {"member": "0%", "r²SCAN": -0.75, "PBEsol": -0.8, "LDA": -0.9}, {"member": "2%", "r²SCAN": -1.39, "PBEsol": -1.38, "LDA": -1.43}]}, {"quantity": "the polar phase's d33 with its plane clamped, in pm/V", "methods_and_checks": ["DFT, for one domain at 0 K, from structures that the learned potential PET-MAD proposed. Each functional has its own relaxations. Signs are for an axis along the polarisation, as counted from the fluorite structure. This quantity wasn't checked against measurements in HfO2 or ZrO2."], "members": [{"member": "-2%", "LDA": -0.05}, {"member": "0%", "r²SCAN": -1.85, "PBEsol": -2.08, "LDA": -2.22}, {"member": "2%", "PBEsol": -3.93, "LDA": -3.91}]}, {"quantity": "the monoclinic phase's static permittivity normal to the film, with its long axis (when stress-free) along the film's normal and its twofold axis in the film's plane", "methods_and_checks": ["DFT, for one domain at 0 K, from structures that the learned potential PET-MAD proposed. Each functional has its own relaxations. Against measurements, the static permittivity of stress-free cells in r²SCAN+rVV10 had errors of −31 to +145% (8 values) in HfO2 and its alloys and −11 to +27% (6 values) in ZrO2 and its alloys."], "members": [{"member": "-2%", "r²SCAN+rVV10": 14.3, "r²SCAN": 14.5, "PBEsol": 14.9, "LDA": 14.3}, {"member": "0%", "r²SCAN+rVV10": 14.4, "r²SCAN": 14.8, "PBEsol": 15.1, "LDA": 14.4}], "agreement": {"margin": 0.2, "all methods": {"on_each_member's_sign": {"agree": 2, "disagree": 0}, "on_each_pair's_order": {"agree": 0, "disagree": 0, "too_close_to_tell": 1}}, "r²SCAN against r²SCAN+rVV10": {"on_each_member's_sign": {"agree": 2, "disagree": 0}, "on_each_pair's_order": {"agree": 0, "disagree": 0, "too_close_to_tell": 1}, "mean_difference": 0.3, "mean_absolute_difference_as_percent_of_the_mean_size": 2.1, "mean_absolute_difference_in_changes_between_members_as_percent_of_their_mean_size": null}, "PBEsol against r²SCAN+rVV10": {"on_each_member's_sign": {"agree": 2, "disagree": 0}, "on_each_pair's_order": {"agree": 0, "disagree": 0, "too_close_to_tell": 1}, "mean_difference": 0.65, "mean_absolute_difference_as_percent_of_the_mean_size": 4.5, "mean_absolute_difference_in_changes_between_members_as_percent_of_their_mean_size": null}, "LDA against r²SCAN+rVV10": {"on_each_member's_sign": {"agree": 2, "disagree": 0}, "on_each_pair's_order": {"agree": 0, "disagree": 0, "too_close_to_tell": 1}, "mean_difference": 0.0, "mean_absolute_difference_as_percent_of_the_mean_size": 0.0, "mean_absolute_difference_in_changes_between_members_as_percent_of_their_mean_size": null}}}, {"quantity": "the tetragonal phase's static permittivity normal to the film, with its fourfold axis in the film's plane", "methods_and_checks": ["DFT, for one domain at 0 K, from structures that the learned potential PET-MAD proposed. Each functional has its own relaxations. Against measurements, the static permittivity of stress-free cells in r²SCAN+rVV10 had errors of −31 to +145% (8 values) in HfO2 and its alloys and −11 to +27% (6 values) in ZrO2 and its alloys."], "members": [{"member": "0%", "note": "In every method the tetragonal cell has distorted with the cell's own period, and only 53% of the Hf and Zr that could have eight bonds keep them. That can halve its permittivity.", "r²SCAN+rVV10": 35.8, "r²SCAN": 38.0, "PBEsol": 38.6, "LDA": 34.3}, {"member": "2%", "note": "In every method the tetragonal cell has distorted with the cell's own period, and only 53% of the Hf and Zr that could have eight bonds keep them. That can halve its permittivity. The tetragonal phase's ions don't respond linearly to fields of ±1 MV/cm in r²SCAN+rVV10, so its linear values may hold only for much smaller ones.", "r²SCAN+rVV10": 41.2, "LDA": 35.2}], "agreement": {"margin": 0.4, "all methods": {"on_each_member's_sign": {"agree": 2, "disagree": 0}, "on_each_pair's_order": {"agree": 1, "disagree": 0}}, "LDA against r²SCAN+rVV10": {"on_each_member's_sign": {"agree": 2, "disagree": 0}, "on_each_pair's_order": {"agree": 1, "disagree": 0}, "mean_difference": -3.75, "mean_absolute_difference_as_percent_of_the_mean_size": 9.7, "mean_absolute_difference_in_changes_between_members_as_percent_of_their_mean_size": 83.3}}}]}